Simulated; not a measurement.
{"formula": "CuGa2Se3Br", "space_group": "Cm", "property": "relaxed structure and formation energy", "method": {"name": "r²SCAN+rVV10", "program": "dft"}, "notes": ["A learned potential took the relaxation's first steps, and DFT finished it. No distortion of lower symmetry was looked for, except any that an order of spins or orbitals brings, so the crystal may be unstable against one.", "The hull is built from a list of measured and predicted phases of these elements, in the same method. Most of those were relaxed by a learned potential and then loosely by DFT, which in a few left the potential's cell as it was.", "In our tests the cohesive energies of 22 transition metals missed by 0.4 eV per atom on average, and a compound carries its elements' errors in proportion.", "A label such as Ga1 counts that element's sites, in the structure's order.", "Our list of phases has no other structure of this formula, so none was compared.", "r²SCAN binds monovalent Cu in halides too weakly against divalent Cu and the metal, by 0.3 to 0.5 eV for each Cu atom in our tests against measurement. So it makes the real CuCl, CuBr and CuI unstable, and halides with less Cu too stable.", "r²SCAN+rVV10 puts Cu's and Ag's filled d levels too high, so such a compound's gap is typically 0.6 to 1.1 eV too narrow, and can close."], "structure": {"cell": {"a": 12.858, "b": 3.858, "c": 6.876, "beta": 99.02}, "sites": [["Cu", "2a", 0, 0, 0], ["Ga", "2a", 0.2553, 0, 0.7363], ["Ga", "2a", 0.5007, 0, 0.4901], ["Se", "2a", 0.4439, 0, 0.8102], ["Se", "2a", 0.6943, 0, 0.5326], ["Se", "2a", 0.9355, 0, 0.3022], ["Br", "2a", 0.196, 0, 0.0443]], "relaxed_in": "r²SCAN+rVV10", "before_relaxation": {"source": "a calculated one, made by putting other elements into a structure from the Materials Project or the Crystallography Open Database and relaxing it with the learned potential PET-OMat", "space_group": "Cm", "cell": {"a": 13.099, "b": 3.945, "c": 6.993, "beta": 99.03}, "sites": [["Cu", "2a", 0, 0, 0], ["Ga", "2a", 0.2582, 0, 0.7364], ["Ga", "2a", 0.5059, 0, 0.4924], ["Se", "2a", 0.4467, 0, 0.8128], ["Se", "2a", 0.6985, 0, 0.5344], ["Se", "2a", 0.941, 0, 0.3058], ["Br", "2a", 0.1962, 0, 0.0405]]}}, "values": {"formation_energy_eV_per_atom": -0.651, "energy_above_hull_meV_per_atom": 25, "cohesive_energy_eV_per_atom": 3.48, "band_gap_eV": 0.84, "gap_is_direct": false, "least_direct_gap_eV": 0.85, "density_g_per_cm3": 5.13, "volume_Å3_per_atom": 24.06, "magnetic_order": "none", "dimensions_of_bonding": 3, "is_polar": true, "nearest_neighbours_Å": {"Cu–Se": 2.36, "Ga–Br": 2.36, "Ga–Se": 2.4}, "neighbours": {"Cu": "3 Se (1 at 2.36 and 2 at 2.38 Å) and 1 Br at 2.49 Å [CuSe₃Br tetrahedron, angles 106 to 112°]", "Ga1": "1 Br at 2.36 Å and 3 Se (1 at 2.40 and 2 at 2.44 Å) [GaBrSe₃ tetrahedron, angles 104 to 113°]", "Ga2": "4 Se (2 at 2.40, 1 at 2.42 and 1 at 2.46 Å) [GaSe₄ tetrahedron]", "Se1": "2 Cu at 2.38 Å and 2 Ga at 2.40 and 2.42 Å", "Se2": "3 Ga (2 at 2.44 and 1 at 2.46 Å)", "Se3": "1 Cu at 2.36 Å and 2 Ga at 2.40 Å", "Br": "1 Ga at 2.36 Å and 1 Cu at 2.49 Å (Ga–Br–Cu 111°)"}, "shortest_distances_of_other_pairs_Å": {"Ga–Ga": 3.81, "Cu–Cu": 3.86, "Cu–Ga": 3.88}, "lowest_mixture_of_other_formulas": [{"formula": "CuGaSe2", "space_group": "I-42d", "share_of_atoms": 0.571, "formation_energy_eV_per_atom": -0.561, "structure_is_from": "the Materials Project"}, {"formula": "GaSeBr", "space_group": "Pmn2_1", "share_of_atoms": 0.429, "formation_energy_eV_per_atom": -0.829, "structure_is_from": "Alexandria"}], "energy_above_that_mixture_meV_per_atom": 25}, "notes_on_the_results": {"notes": ["Through its 3 Se and 1 Br, Cu shares corners with 2 Cu (Cu–Se–Cu 108°) and 7 Ga. Through its 3 Se and 1 Br, Ga1 shares corners with 3 Cu and 5 Ga (Ga–Se–Ga 104 to 107°). Through its 4 Se, Ga2 shares corners with 4 Cu and 5 Ga (Ga–Se–Ga 104 to 107°).", "The formation energy is relative to fcc Cu, α-Ga, trigonal Se and solid Br₂.", "No moments survive from a start with parallel spins.", "The band gap is indirect, from the zone-boundary point k = (1, 0, 0) to Γ. The least direct gap lies at Γ. Here k is in the reciprocal axes of the conventional cell."], "on_the_method": {"known_error": "On compounds with a large volume per atom in our tests, it missed measured formation enthalpies by 0.06 eV per atom and volumes by 1.7% on average. Its competing phases and elements may have used any of our builds. Put on one zero, their energies agreed within 0.13 meV per atom in nine of ten, but about one magnetic run in fifty ended in another state."}}, "run_times": {"relaxation_and_ground_state": ["r²SCAN+rVV10 single point, 3 runs (7 atoms): from 19 s (240 k-points) to 35 s (60 k-points, spin-polarised) on 4 vCPUs (Intel Xeon), summing to 74 s.", "r²SCAN+rVV10 relaxation (7 atoms, 120 k-points, 5 steps): 23 s on 16 vCPUs (Intel Xeon).", "r²SCAN+rVV10 single point with band energies (7 atoms, 128 k-points, bands at 236 k-points): 22 s on 16 vCPUs (Intel Xeon).", "r²SCAN+rVV10 single point with band energies (7 atoms, 128 k-points, bands at 32 k-points): 12 s on 4 vCPUs (Intel Xeon).", "Together these used 18 vCPU-minutes."]}}